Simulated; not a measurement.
{"formula": "NbV3O10", "space_group": "P-4m2", "property": "dielectric response", "method": {"name": "r²SCAN perturbation theory for the field, and r²SCAN+rVV10 finite displacements for the vibrations, at 0 K", "program": "dft", "known_error": "In our tests against measurements, in r²SCAN, electronic permittivities over 5, in transition metals' compounds, were typically 16% too high (12 crystals)."}, "notes": ["The indices and the reflectance, at normal incidence, hold well below the gap and above the vibrations, and the polarisability is by Clausius and Mossotti's relation. A single permittivity is a mean over directions, and the single index and the reflectance follow from the mean electronic permittivity. The principal indices are listed lowest first, and the birefringence is their spread.", "Tensors have x along a and y in the plane of a and b, and a Born tensor is that of the atom at its site's listed position, with a row for each direction of the field. An element's sites are numbered in the structure's order.", "The listed frequencies are harmonic, at Γ and transverse, with each degenerate set given once, and a negative one is imaginary. Stability away from Γ wasn't calculated.", "The remaining notes are on the crystal's structure and ground state.", "The gap in r²SCAN+rVV10 is typically 20 to 30% too narrow, by our tests."], "values": {"static_permittivity": null, "electronic_permittivity": 5.28, "ionic_permittivity": null, "refractive_index": 2.3, "principal_refractive_indices": [1.858, 2.489, 2.489], "birefringence": 0.631, "reflectance_below_the_gap": 0.155, "electronic_polarisability_Å3_per_formula_unit": 25.2, "static_permittivity_tensor": null, "electronic_permittivity_tensor": [[6.19, 0, 0], [0, 6.19, 0], [0, 0, 3.45]], "born_charges_e": [{"site": "Nb", "mean": 5.6, "tensor": [[6.77, 0, 0], [0, 6.77, 0], [0, 0, 3.25]]}, {"site": "V1", "mean": 5.35, "tensor": [[6.72, 0, 0], [0, 6.72, 0], [0, 0, 2.6]]}, {"site": "V2", "mean": 6.72, "tensor": [[8.98, 0, 0], [0, 7.77, 0], [0, 0, 3.4]]}, {"site": "O1", "mean": -1.38, "tensor": [[-0.96, 0, 0], [0, -0.79, 0], [0, 0, -2.38]]}, {"site": "O2", "mean": -2.69, "tensor": [[-5.82, 0, 1.04], [0, -1.17, 0], [0.09, 0, -1.07]]}, {"site": "O3", "mean": -2.72, "tensor": [[-6.3, 0, 1.33], [0, -0.95, 0], [0.42, 0, -0.91]]}], "infrared_active_frequencies_cm-1": [-48, 92, 129, 173, 176, 231, 263, 325, 359, 361, 393, 476, 522, 606, 665, 725, 912, 983], "permittivity_that_each_adds": null, "other_optical_frequencies_cm-1": [-50, 185, 253, 320, 416, 448, 522, 884, 932, 980], "highest_polar_longitudinal_frequency_cm-1": 1041}, "structure": {"cell": {"a": 6.606, "c": 4.111}, "sites": [["Nb", "1a", 0, 0, 0], ["V", "1b", 0.5, 0.5, 0], ["V", "2g", 0, 0.5, 0.1527], ["O", "2g", 0, 0.5, 0.7663], ["O", "4j", 0.2278, 0, 0.7417], ["O", "4k", 0.2836, 0.5, 0.2299]], "relaxed_in": "r²SCAN+rVV10", "starting_structure": "a calculated one from the Materials Project"}, "ground_state": {"method": "r²SCAN+rVV10", "program": "dft", "energy_above_hull_meV_per_atom": 98, "magnetic_order": "none"}, "notes_on_the_results": {"notes": ["The static permittivity is too unsure to count as a result. A vibration at Γ is imaginary, at 50i cm⁻¹, so in r²SCAN+rVV10 the crystal would distort, unless zero-point motion or heat holds it. The ions' response holds only at a minimum. Moving the atoms along the vibration at 50i cm⁻¹ would lower the space group to P-4. From the electrons and the real vibrations alone, the static permittivity would be 48.5 in the plane of a and b and 4.49 along c, with a mean of 33.8. That leaves out a polar vibration that came out imaginary or at zero, so a real crystal's value may be far higher for a field along that vibration's dipole.", "The lowest optical vibration's kinetic energy is 100% O, and the highest one's 79% O and 21% V.", "By site, the lowest vibration's kinetic energy is 52% O2 and 48% O3."]}, "run_times": {"this_property": ["r²SCAN+rVV10 finite-difference Γ-point phonons with their ground state (14 atoms, 80 k-points): 55 s on 16 vCPUs (AMD EPYC).", "r²SCAN DFPT permittivity and Born charges with their ground state (14 atoms, 80 k-points, further k-points of its own for the field's response): 22 s on 16 vCPUs (AMD EPYC).", "Together these used 21 vCPU-minutes."]}}